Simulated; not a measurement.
{"formula": "Co(C4H6N8)(N3)2", "space_group": "P-1", "property": "magnetic ground state among collinear orders", "method": {"name": "r²SCAN+rVV10", "program": "dft", "known_error": "On insulators without a U in our tests, it told rightly whether a magnet has a net moment or is an antiferromagnet in 124 of 135, missed measured ordered moments by 0.4 μB on average, and gave an order to 9 of 22 that really have none. Its competing phases and elements may have used any of our builds. Put on one zero, their energies agreed within 0.13 meV per atom in nine of ten, but about one magnetic run in fifty ended in another state."}, "notes": ["The moments are spins alone, and a site's is that within a sphere whose radius is about 0.4 of its atom's shortest bond.", "r²SCAN makes azides too stable beside N₂. So an azide can seem stable though the real one would release energy by giving off N₂.", "Without a U, the gap in r²SCAN+rVV10 of a compound with moments on an open d shell can be several times too narrow."], "caution": "Some of these results are doubtful; see the notes after them.", "structure": {"cell": {"a": 5.238, "b": 5.933, "c": 8.521, "alpha": 70.73, "beta": 89.6, "gamma": 83.48}, "sites": [["Co", "1a", 0, 0, 0], ["C", "2i", 0.069, 0.3762, 0.5089], ["C", "2i", 0.0856, 0.2375, 0.2589], ["N", "2i", 0.0323, 0.7094, 0.6165], ["N", "2i", 0.0853, 0.8356, 0.8206], ["N", "2i", 0.2704, 0.2469, 0.8979], ["N", "2i", 0.2805, 0.7467, 0.6204], ["N", "2i", 0.292, 0.7667, 0.1642], ["N", "2i", 0.3096, 0.8221, 0.7439], ["N", "2i", 0.4892, 0.2354, 0.8692], ["H", "2i", 0.0376, 0.2512, 0.6314], ["H", "2i", 0.2742, 0.3823, 0.4891], ["H", "2i", 0.2866, 0.2457, 0.2315]], "relaxed_in": "r²SCAN+rVV10", "starting_structure": "a measured one from the Crystallography Open Database"}, "values": {"magnetic_order": "antiferromagnetic", "kind_of_order_is_decided_in_this_method": true, "net_moment_μB_per_formula_unit": 0.0, "site_moments_μB": {"Co": [2.46, -2.46]}, "list_of_orders": [{"order": "the ground state's order (spins opposed in all of the Co–Co pairs at 5.24 Å, all at 5.93 Å and none at 8.52 Å)", "energy_meV_per_magnetic_atom": -28}, {"order": "spins opposed in all of the Co–Co pairs at 5.24 Å, all at 5.93 Å and all at 8.52 Å", "energy_meV_per_magnetic_atom": -28}, {"order": "spins opposed in all of the Co–Co pairs at 5.24 Å, none at 5.93 Å and none at 8.52 Å", "energy_meV_per_magnetic_atom": -28}, {"order": "spins opposed in none of the Co–Co pairs at 5.24 Å, none at 5.93 Å and all at 8.52 Å", "energy_meV_per_magnetic_atom": 0.0}, {"order": "parallel spins", "energy_meV_per_magnetic_atom": 0}]}, "ground_state": {"method": "r²SCAN+rVV10", "program": "dft", "energy_above_hull_meV_per_atom": 369}, "notes_on_the_results": {"notes": ["By their coarse meshes of k-points, the list's energies can be several meV off.", "Its volume ends 6% smaller than in the measured structure from which it began. The calculation leaves out thermal and zero-point expansion.", "Spins are opposed in all of the Co–Co pairs at 5.24 Å and in all at 5.93 Å. The spins form alternating (110) layers, 4.0 Å apart.", "This is the lowest state found from 20 collinear starts. The list's distances and energies, per Co, are from rougher runs with fewer k-points, on one structure close to the final one. With the two compared states relaxed and with the full k-points, this state lies 24 meV per Co below parallel spins. The list leaves out further states, from 0.0 up.", "Other spin states of Co were relaxed from the one that is given, of a net 3 μB per Co, with any net moment held. They kept its symmetry, so another distortion could lower them. The state of 1 μB lies 65 meV per Co higher."]}}